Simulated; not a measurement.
{"material": "amorphous HfSiO₄", "defect": "Ga in place of Si", "method": "These results are calculated by density functional theory, in the hybrid HSE06 unless a key names another functional. The film is modelled by 6 periodic cells, with no surface, which were chosen from 8 for a low energy, a wide gap and few dangling bonds. First the learned potential PET-MAD-S 1.6 quenched them from the melt at about 70 K/ps, with springs to keep hot anions from pairing. r²SCAN then aged each by keeping whichever of over 100 local disturbances lowered it, and r²SCAN+rVV10 relaxed it to zero stress. Plain r²SCAN then relaxed its atoms once more. Each site is a random Si atom of a cell. The film only relaxes about the defect, and isn't melted or annealed with it, so an impurity that was there during growth may be bonded otherwise. Our plane-wave PAW DFT code relaxed each charge at fixed volume and spin, first in r²SCAN (500 eV) from distorted starts and from the neighbouring charges' structures, and then in HSE06 (450 eV) from the best of those, at Γ. Spin–orbit coupling and zero-point motion are left out. Charged cells have Kumagai and Oba's correction, and vertical levels that of Gake et al., both in our own code, with the film's dielectric constants from perturbation theory in r²SCAN, at Γ in one to three of its cells.", "known_error": "In our tests, mostly on vacancies, H and main-group guests in oxides and nitrides, a site's thermodynamic level in HSE06 moved by 0.05 eV in VASP at the same structures (root mean square), by 0.2 in a cell four times as large, and by 0.2 with 60% more starts, which moved a mean of six sites by 0.1. Most hardly moved, and a few by 1 eV or more. Those starts moved HSE06's vertical levels by 0.4 eV, and formation energies in both HSE06 and r²SCAN by 0.2, apart from two sites in Si₃N₄. Where we compared them, HSE06's gaps of such cells lay from about 1.5 eV under measured ones (SiO₂ and AlN) to about 1 over (Nb₂O₅), so whether a level near an edge is in a real film's gap isn't settled.", "check_against_measurements": "In HSE06, eleven vertical levels in amorphous oxides were 0.9 eV from measured absorption, photoemission and detrapping energies (root mean square), which misses our bar of 0.6, though an absorption also has the attraction that these leave out. The error in a change was 1.2 eV, against 2.1 for predicting none. HSE06's thermodynamic levels in two silicate glasses failed against redox potentials in melts: under 80% of pairs were in order, and changes were worse than predicting none. A melt compensates each charge and these cells don't, and the errors follow the defect's charge, by about 1 eV for each unit.", "definitions": "A level is the Fermi level at which two relaxed charges are equal in energy, whatever barrier lies between them. A vertical level keeps the atoms of its first charge, and has no attraction between electron and hole. Each method's edges are its own highest filled and lowest empty levels of the same cell with nothing added. They can be tail states, and they and the film's own traps can lie on the miscoordinated atoms that a fast quench leaves. U is the level at which a charge gains an electron less that at which it loses one. It is given only at sites where every carrier is on or beside the defect, and the spin on the Ga changes in both steps with no bond between anions made or broken, so its mean needn't be the difference of the mean levels. A carrier counts as spread if under about half of it lies in a sphere of 15 atoms' volume. So small a cell can't hold a shallow, hydrogen-like state. A state with no unpaired electron is spin-restricted. Each method has its own state of each charge, which is the lowest that it found, except that one with a spread carrier has to be 0.7 eV lower to count, and one with a carrier trapped elsewhere 0.5 eV. Charges that weren't tried can be lower, as the film itself can trap further carriers. A bond is any contact within 0.45 Å of the covalent radii's sum that no third atom bridges at over 80°. Formation energies have the Fermi level at the method's own valence edge, and exchange atoms with α-Ga and Si. They leave out what the glass itself gained, where undoing the defect shows a gain. If the Ga held all the change, its formal valence would be the charge plus 4.", "charges_tried": ["0", "−1", "−2", "−3"], "sites": 6, "levels": [{"charges": "0/−1", "above_valence_edge_in_hse06_ev": {"mean": 1.0, "standard_deviation": 0.32, "sites": 6}, "below_conduction_edge_in_hse06_ev": {"mean": 4.94, "standard_deviation": 0.3, "sites": 6}, "above_valence_edge_by_site_in_hse06_ev": [0.66, 1.45, 0.75, 1.27, 1.1, 0.76], "above_valence_edge_where_all_carriers_are_on_or_beside_the_defect_in_hse06_ev": {"mean": 0.98, "standard_deviation": 0.36, "sites": 5}, "above_valence_edge_in_r2scan_ev": {"mean": 0.36, "standard_deviation": 0.22, "sites": 6}, "notes_on_hse06": ["At 5 of the 6 sites the spin changes on the atoms beside the Ga, and hardly on the Ga itself.", "At 1 of the 6 sites a carrier lies mainly on the film's atoms beyond the defect's first neighbours at charge 0, in a trap that the film has anyway or that the defect made."]}, {"charges": "−1/−2", "above_valence_edge_in_hse06_ev": {"mean": 5.41, "standard_deviation": 0.48, "sites": 6}, "below_conduction_edge_in_hse06_ev": {"mean": 0.53, "standard_deviation": 0.47, "sites": 6}, "above_valence_edge_by_site_in_hse06_ev": [4.95, 5.84, 5.62, 5.47, 4.7, 5.88], "above_valence_edge_where_all_carriers_are_on_or_beside_the_defect_in_hse06_ev": {"mean": 5.17, "standard_deviation": 0.62, "sites": 3}, "above_valence_edge_in_r2scan_ev": {"mean": 4.53, "standard_deviation": 0.52, "sites": 6}, "notes_on_hse06": ["At 3 of the 6 sites a carrier lies mainly on the film's atoms beyond the defect's first neighbours at charge −2, in a trap that the film has anyway or that the defect made.", "At 1 of the 6 sites it lies above the conduction edge, so charge −2 is at best metastable."]}, {"charges": "−2/−3", "above_valence_edge_in_hse06_ev": {"mean": 4.54, "standard_deviation": 0.51, "sites": 6}, "below_conduction_edge_in_hse06_ev": {"mean": 1.4, "standard_deviation": 0.47, "sites": 6}, "above_valence_edge_by_site_in_hse06_ev": [3.78, 4.86, 4.99, 4.79, 4.01, 4.79], "above_valence_edge_where_all_carriers_are_on_or_beside_the_defect_in_hse06_ev": {"mean": 4.19, "standard_deviation": 0.53, "sites": 3}, "above_valence_edge_in_r2scan_ev": {"mean": 3.64, "standard_deviation": 0.5, "sites": 6}, "notes_on_hse06": ["At 3 of the 6 sites a carrier lies mainly on the film's atoms beyond the defect's first neighbours at charge −2, in a trap that the film has anyway or that the defect made."]}, {"charges": "−1/−3", "above_valence_edge_in_hse06_ev": {"mean": 4.97, "standard_deviation": 0.48, "sites": 6}, "below_conduction_edge_in_hse06_ev": {"mean": 0.97, "standard_deviation": 0.45, "sites": 6}, "above_valence_edge_by_site_in_hse06_ev": [4.37, 5.35, 5.31, 5.13, 4.35, 5.33], "above_valence_edge_in_r2scan_ev": {"mean": 4.09, "standard_deviation": 0.48, "sites": 6}}], "vertical_levels": [{"from_charge": "0", "to_charge": "−1", "above_valence_edge_in_hse06_ev": {"mean": 2.8, "standard_deviation": 0.44, "sites": 5}, "below_conduction_edge_in_hse06_ev": {"mean": 3.15, "standard_deviation": 0.42, "sites": 5}, "above_valence_edge_by_site_in_hse06_ev": [2.45, 3.31, 2.52, 3.25, null, 2.45], "notes_on_hse06": ["At 1 of the 6 sites there is no value, as a carrier lay away from the defect, the orbital nearest the gap wasn't the defect's, the changed state wasn't found on it, or a calculation failed. The mean leaves such sites out."]}, {"from_charge": "−2", "to_charge": "−1", "above_valence_edge_in_hse06_ev": {"mean": 2.94, "standard_deviation": 0.53, "sites": 3}, "below_conduction_edge_in_hse06_ev": {"mean": 2.95, "standard_deviation": 0.56, "sites": 3}, "above_valence_edge_by_site_in_hse06_ev": [2.64, null, null, null, 2.63, 3.55], "notes_on_hse06": ["At 3 of the 6 sites there is no value, as a carrier lay away from the defect, the orbital nearest the gap wasn't the defect's, the changed state wasn't found on it, or a calculation failed. The mean leaves such sites out."]}, {"from_charge": "−2", "to_charge": "−3", "above_valence_edge_in_hse06_ev": {"mean": 6.22, "standard_deviation": 0.36, "sites": 3}, "below_conduction_edge_in_hse06_ev": {"mean": -0.34, "standard_deviation": 0.38, "sites": 3}, "above_valence_edge_by_site_in_hse06_ev": [5.88, null, null, null, 6.18, 6.61], "notes_on_hse06": ["At 3 of the 6 sites it lies within the conduction band.", "At 3 of the 6 sites there is no value, as a carrier lay away from the defect, the orbital nearest the gap wasn't the defect's, the changed state wasn't found on it, or a calculation failed. The mean leaves such sites out."]}, {"from_charge": "−3", "to_charge": "−2", "above_valence_edge_in_hse06_ev": {"mean": 2.24, "standard_deviation": 0.55, "sites": 5}, "below_conduction_edge_in_hse06_ev": {"mean": 3.72, "standard_deviation": 0.57, "sites": 5}, "above_valence_edge_by_site_in_hse06_ev": [null, 1.82, 2.58, 2.45, 1.51, 2.82], "notes_on_hse06": ["At 1 of the 6 sites there is no value, as a carrier lay away from the defect, the orbital nearest the gap wasn't the defect's, the changed state wasn't found on it, or a calculation failed. The mean leaves such sites out."]}], "u_by_charge_in_hse06_ev": {"−2": {"mean": -0.98, "standard_deviation": 0.26, "sites": 3}}, "states_in_hse06": [{"charge": "0", "sites_by_where_its_carriers_lie": {"on or beside the defect": 5, "some trapped elsewhere in the film": 1}, "sites_where_it_is_the_lowest_of_the_charges_tried_somewhere_in_the_gap": 6, "sites_by_unpaired_electrons": {"1": 6}, "sites_by_element_with_most_spin": {"O": 6}, "the_guests_spin_and_bonds_are_of": "the 5 of these sites with no carrier elsewhere", "spin_on_the_added_Ga_where_the_state_has_unpaired_electrons": {"mean": 0.0, "standard_deviation": 0.0, "sites": 5}, "bonds_of_the_added_Ga": {"O": {"mean_number": 4.0, "mean_length_angstrom": 1.84}}, "formation_energy_in_r2scan_ev": {"mean": 5.2, "standard_deviation": 0.24, "sites": 6}}, {"charge": "−1", "sites_where_it_is_the_lowest_of_the_charges_tried_somewhere_in_the_gap": 6, "sites_by_unpaired_electrons": {"0": 6}, "bonds_of_the_added_Ga": {"O": {"mean_number": 4.0, "mean_length_angstrom": 1.85}}, "formation_energy_in_r2scan_ev": {"mean": 5.56, "standard_deviation": 0.37, "sites": 6}}, {"charge": "−2", "sites_by_where_its_carriers_lie": {"on or beside the defect": 3, "some trapped elsewhere in the film": 3}, "sites_where_it_is_the_lowest_of_the_charges_tried_somewhere_in_the_gap": 0, "sites_by_unpaired_electrons": {"1": 6}, "sites_by_element_with_most_spin": {"Ga": 3, "Hf": 3}, "the_guests_spin_and_bonds_are_of": "the 3 of these sites with no carrier elsewhere", "spin_on_the_added_Ga_where_the_state_has_unpaired_electrons": {"mean": 0.46, "standard_deviation": 0.13, "sites": 3}, "bonds_of_the_added_Ga": {"O": {"mean_number": 3.0, "mean_length_angstrom": 1.9}, "Hf": {"mean_number": 0.3, "mean_length_angstrom": 2.97}}, "formation_energy_in_r2scan_ev": {"mean": 10.09, "standard_deviation": 0.78, "sites": 6}}, {"charge": "−3", "sites_by_where_its_carriers_lie": {"on or beside the defect": 6}, "sites_where_it_is_the_lowest_of_the_charges_tried_somewhere_in_the_gap": 6, "sites_by_unpaired_electrons": {"0": 6}, "bonds_of_the_added_Ga": {"O": {"mean_number": 2.5, "mean_length_angstrom": 1.95}, "Si": {"mean_number": 0.5, "mean_length_angstrom": 2.4}, "Hf": {"mean_number": 0.2, "mean_length_angstrom": 2.86}}, "formation_energy_in_r2scan_ev": {"mean": 13.74, "standard_deviation": 1.15, "sites": 6}}], "film": {"cells": 6, "atoms_in_a_cell": {"Hf": 18, "O": 72, "Si": 18}, "atoms_of_all_its_cells_by_number_of_bonds_in_r2scan": {"Hf": {"5": 20, "6": 59, "7": 25, "8": 4}, "O": {"2": 219, "3": 196, "4": 17}, "Si": {"4": 107, "5": 1}}, "density_in_r2scan_rvv10_g_per_cm3": 5.42, "static_dielectric_constant_in_r2scan": 9.19, "electronic_dielectric_constant_in_r2scan": 3.09, "gap_in_hse06_ev": 5.94, "gap_in_r2scan_ev": 4.77, "cells_found_to_trap_one_hole_stably_with_nothing_added_in_hse06": "6 of 6", "level_of_that_hole_above_valence_edge_in_hse06_ev": {"mean": 0.82, "standard_deviation": 0.19, "sites": 6}, "cells_found_to_trap_one_electron_stably_with_nothing_added_in_hse06": "6 of 6", "level_of_that_electron_above_valence_edge_in_hse06_ev": {"mean": 5.36, "standard_deviation": 0.13, "sites": 6}}, "run_times": ["a batch of r²SCAN relaxations in our DFT code, 129 runs (108 atoms): 13 to 1,211 s each on 16 vCPUs (AMD EPYC, Intel Xeon).", "a batch of HSE06 relaxations in our DFT code, 42 runs (108 atoms): 52 to 1,755 s each on 16 vCPUs (AMD EPYC).", "a batch of HSE06 single points in our DFT code, 6 runs (108 atoms): 127 to 319 s each on 16 vCPUs (AMD EPYC)."]}